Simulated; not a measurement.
{"formula": "UPtGe", "space_group": "Pnma", "property": "relaxed structure and formation energy", "method": {"name": "r²SCAN", "program": "dft", "known_error": "On compounds of Pa to Cm in our tests, with or without rVV10, it missed over 50 measured formation enthalpies by 0.07 to 0.08 eV per atom and 147 volumes by 2.2% on average. Its competing phases and elements may have used any of our builds. Put on one zero, their energies agreed within 0.13 meV per atom in nine of ten, but about one magnetic run in fifty ended in another state."}, "notes": ["The values with spin–orbit coupling rest on a further run, with no atom moved and the spins started along c. All the others leave it out. With Pa to Cm we haven't tested the coupling's effect on the formation energy against measurement, and it can differ much between functionals and between programs.", "The hull is built from a list of measured and predicted phases of these elements, in the same method. Most of those were relaxed by a learned potential and then loosely by DFT, which in a few left the potential's cell as it was.", "In our tests the cohesive energies of 22 transition metals missed by 0.4 eV per atom on average, and a compound carries its elements' errors in proportion.", "In our tests the cohesive energies of Th to Cm missed by up to 1 eV per atom.", "The states at the Fermi level are averaged over about 0.1 eV.", "The formation energy is relative to α-U, fcc Pt and diamond Ge.", "A partly filled 5f shell has several states in r²SCAN, and a calculation can end in one that is up to 0.1 eV per atom above the lowest, with another gap and another ranking of the magnetic orders. In our tests, r²SCAN's volumes for metals with moments on uranium ran from 4% too small to 7% too large.", "The moments on uranium are the spins alone, without the orbital moment, which opposes the spin and is usually as large or larger. The real moments on uranium, and their order, may be quite different, and in many such metals they vanish.", "Uranium has no stable isotope, so this crystal is radioactive.", "DFT can miss strong correlation in the 5f bands of uranium, so the real states at the Fermi level may be quite different.", "r²SCAN can give a metal moments that are too large, or that the real one lacks, and can choose the wrong order."], "structure": {"cell": {"a": 7.203, "b": 4.457, "c": 7.508}, "sites": [["U", "4c", 0.0078, 0.25, 0.2145], ["Pt", "4c", 0.2843, 0.25, 0.92], ["Ge", "4c", 0.1966, 0.25, 0.5881]], "relaxed_in": "r²SCAN", "before_relaxation": {"source": "a calculated one from the Materials Project", "space_group": "Pnma", "cell": {"a": 7.193, "b": 4.397, "c": 7.613}, "sites": [["U", "4c", 0.0096, 0.25, 0.2184], ["Pt", "4c", 0.2798, 0.25, 0.9184], ["Ge", "4c", 0.1955, 0.25, 0.5905]]}}, "values": {"formation_energy_eV_per_atom": -0.862, "energy_above_hull_meV_per_atom": 0, "cohesive_energy_eV_per_atom": 5.87, "band_gap_eV": 0.0, "states_at_fermi_level_per_eV_per_atom": 0.56, "unenhanced_sommerfeld_coefficient_mJ_per_K2_per_mol_of_atoms": 1.33, "density_g_per_cm3": 13.94, "volume_Å3_per_atom": 20.09, "magnetic_order": "antiferromagnetic", "kind_of_order_is_decided_in_this_method": true, "net_moment_μB_per_formula_unit": 0.0, "formation_energy_with_spin_orbit_eV_per_atom": -0.859, "band_gap_with_spin_orbit_eV": 0.0, "states_at_fermi_level_with_spin_orbit_per_eV_per_atom": 0.68, "dimensions_of_bonding": 3, "is_polar": false, "nearest_neighbours_Å": {"Pt–Ge": 2.56, "U–Pt": 2.98}, "neighbours": {"U": "6 Pt at 2.98 to 3.23 Å, 6 Ge at 3.05 to 3.22 Å and 2 U at 3.64 Å", "Pt": "4 Ge (2 at 2.56, 1 at 2.57 and 1 at 2.97 Å) and 6 U at 2.98 to 3.23 Å", "Ge": "4 Pt (2 at 2.56, 1 at 2.57 and 1 at 2.97 Å) and 6 U at 3.05 to 3.22 Å"}, "shortest_distances_of_other_pairs_Å": {"Ge–Ge": 3.84}, "lowest_mixture_of_other_formulas": [{"formula": "U3Pt4Ge2", "space_group": "C2/m", "share_of_atoms": 0.75, "formation_energy_eV_per_atom": -0.889, "structure_is_from": "Alexandria"}, {"formula": "UGe2", "space_group": "Cmmm", "share_of_atoms": 0.25, "formation_energy_eV_per_atom": -0.398, "structure_is_from": "the Materials Project"}], "energy_above_that_mixture_meV_per_atom": -96}, "measured": ["Measured on UGePt (Imm2): volume 19.49 Å³/atom (diffraction).", "Measured on UGePt (Imm2): volume 19.36 Å³/atom (diffraction)."], "notes_on_the_results": {"notes": ["DFT reaches this structure both by itself and after a learned potential has taken the relaxation's first steps. No distortion of lower symmetry was looked for, except any that an order of spins or orbitals brings, so the crystal may be unstable against one.", "Another structure of this formula, a measured one (COD 1535513) in space group Imm2, lies 4 meV per atom below the crystal, which counts as a tie, and has nearly the same volume.", "The relaxed crystal is itself among the listed phases, one from the Materials Project, and the Materials Project or the COD lists a sample in its space group."]}, "run_times": {"relaxation_and_ground_state": ["r²SCAN single point, 2 runs (12 atoms, 54 k-points, spin-polarised): 85 s to 2.3 min each on 4 vCPUs (AMD EPYC).", "r²SCAN single point, 8 runs (spin-polarised): from 51 s (12 atoms, 180 k-points, light settings) to 2.0 min (24 atoms, 96 k-points, light settings) on 16 vCPUs (AMD EPYC), summing to 12 min.", "r²SCAN relaxation, 8 runs (spin-polarised): from 90 s (12 atoms, 60 k-points, 4 steps) to 19 min (24 atoms, 200 k-points, 4 steps) on 16 vCPUs, summing to 1.8 h.", "r²SCAN single point (12 atoms, 180 k-points, light settings): 23 s on 4 vCPUs (AMD EPYC).", "r²SCAN single point, 10 runs (spin-polarised): from 20 s (12 atoms, 180 k-points, light settings) to 2.6 min (24 atoms, 216 k-points) on 16 vCPUs (AMD EPYC), summing to 11 min.", "r²SCAN single point with band energies (24 atoms, 200 k-points, bands at 154 k-points, spin-polarised): 2.8 min on 16 vCPUs (AMD EPYC).", "r²SCAN single point with density of states (24 atoms, 54 k-points, 432-point k-mesh for the density of states, spin-polarised): 84 s on 16 vCPUs (AMD EPYC).", "r²SCAN+SOC single point with density of states (24 atoms, 54 k-points, 432-point k-mesh for the density of states): 4.6 min on 16 vCPUs (AMD EPYC).", "Together these used 37 vCPU-hours."]}}